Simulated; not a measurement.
{"formula": "CaFeF5", "space_group": "P2_1/c", "property": "shifts of the vibrations at Γ with pressure", "method": {"name": "harmonic modes at Γ, from force constants by displacements in r²SCAN+U, in cells with 2% less and more volume, with the shape and atoms relaxed, in the same magnetic order", "program": "The DFT code, with our own scripts for the modes and their slopes", "known_error": "We haven't tested a magnet's slopes against measurement, but in 14 insulators without moments, half of 62 measured slopes, all under 10 cm⁻¹ per GPa, were met within 0.4."}, "notes": ["A Grüneisen parameter is −d ln ν/d ln V, and a slope is that times the frequency over the bulk modulus, both at zero pressure and 0 K.", "In our tests, two codes' Grüneisen parameters differed by up to 0.15 for lines above 170 cm⁻¹, and mostly by up to 0.4 for those from 90 to 150, and none under 90 was compared. For a line near 90 cm⁻¹ that pressure softens fast, they were −5.9 and −4.4.", "Polar modes are taken at their transverse frequencies.", "The cell's angles change too, so the axes' changes needn't add up to the volume's.", "The remaining notes are on the crystal's structure and ground state.", "In our tests on five chlorides and bromides, the gap in r²SCAN with a U was up to 1.5 eV too narrow. We have tested no fluoride, whose gap may be several eV too narrow.", "r²SCAN+U can choose the wrong magnetic order, or give one to a crystal that really has none."], "structure": {"cell": {"a": 5.494, "b": 10.118, "c": 7.601, "beta": 109.79}, "sites": [["Ca", "4e", 0.0308, 0.02, 0.2549], ["Fe", "4e", 0.3934, 0.2457, 0.6], ["F", "4e", 0.104, 0.1196, 0.5551], ["F", "4e", 0.1434, 0.1117, 0.0037], ["F", "4e", 0.3254, 0.64, 0.3615], ["F", "4e", 0.3467, 0.2023, 0.3371], ["F", "4e", 0.3867, 0.6004, 0.8089]], "relaxed_in": "r²SCAN+U (U = 2.5 eV on Fe)", "starting_structure": "a measured one from the Crystallography Open Database"}, "values": {"highest_mode_slope_cm-1_per_GPa": 8.6, "highest_mode_gruneisen_parameter": 0.74, "least_gruneisen_parameter_of_modes_from_50_cm-1": null, "modes": [{"frequency_cm-1": 54, "symmetry": "Bg", "allowed_in": "Raman", "gruneisen_parameter": null, "slope_cm-1_per_GPa": null, "kinetic_energy_and_motion": "F 93%"}, {"frequency_cm-1": 61, "symmetry": "Au", "allowed_in": "infrared", "gruneisen_parameter": null, "slope_cm-1_per_GPa": null, "kinetic_energy_and_motion": "F 94%"}, {"frequency_cm-1": 66, "symmetry": "Ag", "allowed_in": "Raman", "gruneisen_parameter": null, "slope_cm-1_per_GPa": null, "kinetic_energy_and_motion": "F 91%"}, {"frequency_cm-1": 78, "symmetry": "Bu", "allowed_in": "infrared", "gruneisen_parameter": null, "slope_cm-1_per_GPa": null, "kinetic_energy_and_motion": "F 91%"}, {"frequency_cm-1": 87, "symmetry": "Bg", "allowed_in": "Raman", "gruneisen_parameter": -0.8, "slope_cm-1_per_GPa": -1.3, "kinetic_energy_and_motion": "F 61%, Fe 23%, Ca 16%"}, {"frequency_cm-1": 87, "symmetry": "Ag", "allowed_in": "Raman", "gruneisen_parameter": 0.4, "slope_cm-1_per_GPa": 0.6, "kinetic_energy_and_motion": "F 60%, Fe 40%"}, {"frequency_cm-1": 94, "symmetry": "Au", "allowed_in": "infrared", "gruneisen_parameter": 0.0, "slope_cm-1_per_GPa": 0.1, "kinetic_energy_and_motion": "F 96%"}, {"frequency_cm-1": 96, "symmetry": "Ag", "allowed_in": "Raman", "gruneisen_parameter": -0.3, "slope_cm-1_per_GPa": -0.6, "kinetic_energy_and_motion": "F 89%"}, {"frequency_cm-1": 105, "symmetry": "Bg", "allowed_in": "Raman", "gruneisen_parameter": 1.1, "slope_cm-1_per_GPa": 2.1, "kinetic_energy_and_motion": "F 85%"}, {"frequency_cm-1": 105, "symmetry": "Bu", "allowed_in": "infrared", "gruneisen_parameter": 1.4, "slope_cm-1_per_GPa": 2.7, "kinetic_energy_and_motion": "F 94%"}, {"frequency_cm-1": 111, "symmetry": "Au", "allowed_in": "infrared", "gruneisen_parameter": 0.2, "slope_cm-1_per_GPa": 0.3, "kinetic_energy_and_motion": "F 91%"}, {"frequency_cm-1": 112, "symmetry": "Ag", "allowed_in": "Raman", "gruneisen_parameter": -0.2, "slope_cm-1_per_GPa": -0.3, "kinetic_energy_and_motion": "F 40%, Fe 34%, Ca 27%"}, {"frequency_cm-1": 120, "symmetry": "Au", "allowed_in": "infrared", "gruneisen_parameter": 0.1, "slope_cm-1_per_GPa": 0.1, "kinetic_energy_and_motion": "Ca 65%, F 35%"}, {"frequency_cm-1": 120, "symmetry": "Bg", "allowed_in": "Raman", "gruneisen_parameter": 0.0, "slope_cm-1_per_GPa": -0.1, "kinetic_energy_and_motion": "F 95%"}, {"frequency_cm-1": 136, "symmetry": "Ag", "allowed_in": "Raman", "gruneisen_parameter": 1.9, "slope_cm-1_per_GPa": 4.7, "kinetic_energy_and_motion": "F 88%"}, {"frequency_cm-1": 138, "symmetry": "Bu", "allowed_in": "infrared", "gruneisen_parameter": 0.1, "slope_cm-1_per_GPa": 0.2, "kinetic_energy_and_motion": "F 70%, Ca 24%"}, {"frequency_cm-1": 145, "symmetry": "Bg", "allowed_in": "Raman", "gruneisen_parameter": 0.6, "slope_cm-1_per_GPa": 1.5, "kinetic_energy_and_motion": "Ca 42%, F 39%, Fe 19%"}, {"frequency_cm-1": 151, "symmetry": "Au", "allowed_in": "infrared", "gruneisen_parameter": 0.7, "slope_cm-1_per_GPa": 2.0, "kinetic_energy_and_motion": "F 80%, Fe 19%"}, {"frequency_cm-1": 152, "symmetry": "Bu", "allowed_in": "infrared", "gruneisen_parameter": 0.2, "slope_cm-1_per_GPa": 0.5, "kinetic_energy_and_motion": "F 85%"}, {"frequency_cm-1": 158, "symmetry": "Bu", "allowed_in": "infrared", "gruneisen_parameter": -0.6, "slope_cm-1_per_GPa": -1.9, "kinetic_energy_and_motion": "F 85%"}, {"frequency_cm-1": 158, "symmetry": "Ag", "allowed_in": "Raman", "gruneisen_parameter": 1.2, "slope_cm-1_per_GPa": 3.6, "kinetic_energy_and_motion": "F 55%, Ca 43%"}, {"frequency_cm-1": 163, "symmetry": "Ag", "allowed_in": "Raman", "gruneisen_parameter": 0.4, "slope_cm-1_per_GPa": 1.3, "kinetic_energy_and_motion": "F 63%, Fe 20%, Ca 17%"}, {"frequency_cm-1": 163, "symmetry": "Bg", "allowed_in": "Raman", "gruneisen_parameter": 1.3, "slope_cm-1_per_GPa": 3.9, "kinetic_energy_and_motion": "F 67%, Fe 29%"}, {"frequency_cm-1": 173, "symmetry": "Ag", "allowed_in": "Raman", "gruneisen_parameter": 1.07, "slope_cm-1_per_GPa": 3.5, "kinetic_energy_and_motion": "F 79%"}, {"frequency_cm-1": 176, "symmetry": "Bu", "allowed_in": "infrared", "gruneisen_parameter": 0.55, "slope_cm-1_per_GPa": 1.8, "kinetic_energy_and_motion": "Fe 50%, F 35%, Ca 16%"}, {"frequency_cm-1": 177, "symmetry": "Au", "allowed_in": "infrared", "gruneisen_parameter": -0.41, "slope_cm-1_per_GPa": -1.4, "kinetic_energy_and_motion": "F 94%"}, {"frequency_cm-1": 187, "symmetry": "Bg", "allowed_in": "Raman", "gruneisen_parameter": 0.3, "slope_cm-1_per_GPa": 1.0, "kinetic_energy_and_motion": "F 66%, Ca 24%"}, {"frequency_cm-1": 188, "symmetry": "Au", "allowed_in": "infrared", "gruneisen_parameter": 0.44, "slope_cm-1_per_GPa": 1.6, "kinetic_energy_and_motion": "F 54%, Ca 41%"}, {"frequency_cm-1": 189, "symmetry": "Bu", "allowed_in": "infrared", "gruneisen_parameter": 1.03, "slope_cm-1_per_GPa": 3.6, "kinetic_energy_and_motion": "F 83%"}, {"frequency_cm-1": 193, "symmetry": "Ag", "allowed_in": "Raman", "gruneisen_parameter": 1.6, "slope_cm-1_per_GPa": 5.8, "kinetic_energy_and_motion": "F 73%, Ca 16%"}, {"frequency_cm-1": 201, "symmetry": "Bg", "allowed_in": "Raman", "gruneisen_parameter": 1.11, "slope_cm-1_per_GPa": 4.2, "kinetic_energy_and_motion": "F 66%, Ca 33%"}, {"frequency_cm-1": 210, "symmetry": "Ag", "allowed_in": "Raman", "gruneisen_parameter": 1.77, "slope_cm-1_per_GPa": 7.0, "kinetic_energy_and_motion": "F 64%, Ca 35%"}, {"frequency_cm-1": 217, "symmetry": "Bg", "allowed_in": "Raman", "gruneisen_parameter": 1.36, "slope_cm-1_per_GPa": 5.5, "kinetic_energy_and_motion": "F 85%"}, {"frequency_cm-1": 219, "symmetry": "Bu", "allowed_in": "infrared", "gruneisen_parameter": 1.47, "slope_cm-1_per_GPa": 6.0, "kinetic_energy_and_motion": "F 69%, Ca 29%"}, {"frequency_cm-1": 222, "symmetry": "Au", "allowed_in": "infrared", "gruneisen_parameter": -0.3, "slope_cm-1_per_GPa": -1.2, "kinetic_energy_and_motion": "Ca 46%, F 39%, Fe 16%"}, {"frequency_cm-1": 225, "symmetry": "Bu", "allowed_in": "infrared", "gruneisen_parameter": 0.28, "slope_cm-1_per_GPa": 1.2, "kinetic_energy_and_motion": "F 73%"}, {"frequency_cm-1": 229, "symmetry": "Au", "allowed_in": "infrared", "gruneisen_parameter": 0.51, "slope_cm-1_per_GPa": 2.2, "kinetic_energy_and_motion": "F 54%, Fe 27%, Ca 20%"}, {"frequency_cm-1": 239, "symmetry": "Bg", "allowed_in": "Raman", "gruneisen_parameter": 0.91, "slope_cm-1_per_GPa": 4.1, "kinetic_energy_and_motion": "F 90%"}, {"frequency_cm-1": 240, "symmetry": "Au", "allowed_in": "infrared", "gruneisen_parameter": 1.24, "slope_cm-1_per_GPa": 5.6, "kinetic_energy_and_motion": "F 91%"}, {"frequency_cm-1": 243, "symmetry": "Ag", "allowed_in": "Raman", "gruneisen_parameter": 0.16, "slope_cm-1_per_GPa": 0.7, "kinetic_energy_and_motion": "Ca 51%, F 46%"}, {"frequency_cm-1": 248, "symmetry": "Bg", "allowed_in": "Raman", "gruneisen_parameter": 0.65, "slope_cm-1_per_GPa": 3.0, "kinetic_energy_and_motion": "F 95%"}, {"frequency_cm-1": 249, "symmetry": "Au", "allowed_in": "infrared", "gruneisen_parameter": 2.0, "slope_cm-1_per_GPa": 9.3, "kinetic_energy_and_motion": "F 77%, Ca 21%"}, {"frequency_cm-1": 253, "symmetry": "Ag", "allowed_in": "Raman", "gruneisen_parameter": 0.4, "slope_cm-1_per_GPa": 1.9, "kinetic_energy_and_motion": "F 80%"}, {"frequency_cm-1": 258, "symmetry": "Ag", "allowed_in": "Raman", "gruneisen_parameter": 0.66, "slope_cm-1_per_GPa": 3.2, "kinetic_energy_and_motion": "F 54%, Ca 27%, Fe 20%"}, {"frequency_cm-1": 265, "symmetry": "Bu", "allowed_in": "infrared", "gruneisen_parameter": 1.01, "slope_cm-1_per_GPa": 5.0, "kinetic_energy_and_motion": "F 59%, Fe 35%"}, {"frequency_cm-1": 267, "symmetry": "Bu", "allowed_in": "infrared", "gruneisen_parameter": 1.1, "slope_cm-1_per_GPa": 5.5, "kinetic_energy_and_motion": "F 69%, Ca 22%"}, {"frequency_cm-1": 272, "symmetry": "Bg", "allowed_in": "Raman", "gruneisen_parameter": 1.21, "slope_cm-1_per_GPa": 6.1, "kinetic_energy_and_motion": "Ca 70%, F 23%"}, {"frequency_cm-1": 281, "symmetry": "Ag", "allowed_in": "Raman", "gruneisen_parameter": 0.82, "slope_cm-1_per_GPa": 4.3, "kinetic_energy_and_motion": "F 76%"}, {"frequency_cm-1": 284, "symmetry": "Au", "allowed_in": "infrared", "gruneisen_parameter": 1.56, "slope_cm-1_per_GPa": 8.3, "kinetic_energy_and_motion": "F 62%, Ca 22%, Fe 15%"}, {"frequency_cm-1": 288, "symmetry": "Au", "allowed_in": "infrared", "gruneisen_parameter": 0.39, "slope_cm-1_per_GPa": 2.1, "kinetic_energy_and_motion": "F 88%"}, {"frequency_cm-1": 290, "symmetry": "Bu", "allowed_in": "infrared", "gruneisen_parameter": 0.57, "slope_cm-1_per_GPa": 3.1, "kinetic_energy_and_motion": "F 48%, Ca 46%"}, {"frequency_cm-1": 292, "symmetry": "Bg", "allowed_in": "Raman", "gruneisen_parameter": 0.88, "slope_cm-1_per_GPa": 4.8, "kinetic_energy_and_motion": "F 81%, Ca 16%"}, {"frequency_cm-1": 299, "symmetry": "Bg", "allowed_in": "Raman", "gruneisen_parameter": 0.63, "slope_cm-1_per_GPa": 3.5, "kinetic_energy_and_motion": "F 49%, Fe 30%, Ca 21%"}, {"frequency_cm-1": 306, "symmetry": "Bu", "allowed_in": "infrared", "gruneisen_parameter": 1.0, "slope_cm-1_per_GPa": 5.7, "kinetic_energy_and_motion": "F 52%, Ca 35%"}, {"frequency_cm-1": 315, "symmetry": "Ag", "allowed_in": "Raman", "gruneisen_parameter": 1.34, "slope_cm-1_per_GPa": 7.9, "kinetic_energy_and_motion": "F 57%, Ca 24%, Fe 19%"}, {"frequency_cm-1": 320, "symmetry": "Au", "allowed_in": "infrared", "gruneisen_parameter": 1.2, "slope_cm-1_per_GPa": 7.2, "kinetic_energy_and_motion": "F 37%, Fe 33%, Ca 30%"}, {"frequency_cm-1": 322, "symmetry": "Bg", "allowed_in": "Raman", "gruneisen_parameter": 1.29, "slope_cm-1_per_GPa": 7.8, "kinetic_energy_and_motion": "F 44%, Ca 33%, Fe 23%"}, {"frequency_cm-1": 324, "symmetry": "Ag", "allowed_in": "Raman", "gruneisen_parameter": 1.15, "slope_cm-1_per_GPa": 7.0, "kinetic_energy_and_motion": "F 58%, Ca 26%, Fe 16%"}, {"frequency_cm-1": 340, "symmetry": "Bu", "allowed_in": "infrared", "gruneisen_parameter": 0.88, "slope_cm-1_per_GPa": 5.6, "kinetic_energy_and_motion": "F 74%"}, {"frequency_cm-1": 366, "symmetry": "Au", "allowed_in": "infrared", "gruneisen_parameter": 1.05, "slope_cm-1_per_GPa": 7.2, "kinetic_energy_and_motion": "F 55%, Fe 38%; stretches Fe–F"}, {"frequency_cm-1": 372, "symmetry": "Bu", "allowed_in": "infrared", "gruneisen_parameter": 1.11, "slope_cm-1_per_GPa": 7.7, "kinetic_energy_and_motion": "F 87%; stretches Fe–F"}, {"frequency_cm-1": 382, "symmetry": "Bg", "allowed_in": "Raman", "gruneisen_parameter": 0.75, "slope_cm-1_per_GPa": 5.4, "kinetic_energy_and_motion": "Fe 67%, F 31%; stretches Fe–F"}, {"frequency_cm-1": 385, "symmetry": "Au", "allowed_in": "infrared", "gruneisen_parameter": 1.29, "slope_cm-1_per_GPa": 9.3, "kinetic_energy_and_motion": "F 79%, Fe 19%; stretches Fe–F"}, {"frequency_cm-1": 403, "symmetry": "Au", "allowed_in": "infrared", "gruneisen_parameter": 1.06, "slope_cm-1_per_GPa": 8.0, "kinetic_energy_and_motion": "F 72%, Fe 25%; stretches Fe–F"}, {"frequency_cm-1": 413, "symmetry": "Bg", "allowed_in": "Raman", "gruneisen_parameter": null, "slope_cm-1_per_GPa": null, "kinetic_energy_and_motion": "F 97%; stretches Fe–F"}, {"frequency_cm-1": 413, "symmetry": "Ag", "allowed_in": "Raman", "gruneisen_parameter": null, "slope_cm-1_per_GPa": null, "kinetic_energy_and_motion": "F 92%; stretches Fe–F"}, {"frequency_cm-1": 420, "symmetry": "Bg", "allowed_in": "Raman", "gruneisen_parameter": 1.19, "slope_cm-1_per_GPa": 9.3, "kinetic_energy_and_motion": "F 93%; stretches Fe–F"}, {"frequency_cm-1": 459, "symmetry": "Bu", "allowed_in": "infrared", "gruneisen_parameter": 1.28, "slope_cm-1_per_GPa": 11.0, "kinetic_energy_and_motion": "F 72%, Fe 24%; stretches Fe–F"}, {"frequency_cm-1": 479, "symmetry": "Ag", "allowed_in": "Raman", "gruneisen_parameter": 0.99, "slope_cm-1_per_GPa": 8.9, "kinetic_energy_and_motion": "F 79%, Fe 21%; stretches Fe–F"}, {"frequency_cm-1": 488, "symmetry": "Ag", "allowed_in": "Raman", "gruneisen_parameter": 1.11, "slope_cm-1_per_GPa": 10.1, "kinetic_energy_and_motion": "F 89%; stretches Fe–F"}, {"frequency_cm-1": 489, "symmetry": "Bu", "allowed_in": "infrared", "gruneisen_parameter": 1.11, "slope_cm-1_per_GPa": 10.2, "kinetic_energy_and_motion": "F 90%; stretches Fe–F"}, {"frequency_cm-1": 514, "symmetry": "Bg", "allowed_in": "Raman", "gruneisen_parameter": 0.78, "slope_cm-1_per_GPa": 7.5, "kinetic_energy_and_motion": "F 77%, Fe 23%; stretches Fe–F"}, {"frequency_cm-1": 520, "symmetry": "Au", "allowed_in": "infrared", "gruneisen_parameter": 0.99, "slope_cm-1_per_GPa": 9.6, "kinetic_energy_and_motion": "F 75%, Fe 24%; stretches Fe–F"}, {"frequency_cm-1": 524, "symmetry": "Ag", "allowed_in": "Raman", "gruneisen_parameter": 0.86, "slope_cm-1_per_GPa": 8.5, "kinetic_energy_and_motion": "F 74%, Fe 25%; stretches Fe–F"}, {"frequency_cm-1": 529, "symmetry": "Au", "allowed_in": "infrared", "gruneisen_parameter": 0.83, "slope_cm-1_per_GPa": 8.2, "kinetic_energy_and_motion": "F 82%, Fe 18%; stretches Fe–F"}, {"frequency_cm-1": 544, "symmetry": "Bu", "allowed_in": "infrared", "gruneisen_parameter": 0.87, "slope_cm-1_per_GPa": 8.8, "kinetic_energy_and_motion": "F 78%, Fe 21%; stretches Fe–F"}, {"frequency_cm-1": 577, "symmetry": "Ag", "allowed_in": "Raman", "gruneisen_parameter": 0.62, "slope_cm-1_per_GPa": 6.7, "kinetic_energy_and_motion": "F 93%; stretches Fe–F"}, {"frequency_cm-1": 591, "symmetry": "Bu", "allowed_in": "infrared", "gruneisen_parameter": 0.63, "slope_cm-1_per_GPa": 7.0, "kinetic_energy_and_motion": "F 87%; stretches Fe–F"}, {"frequency_cm-1": 597, "symmetry": "Au", "allowed_in": "infrared", "gruneisen_parameter": 0.58, "slope_cm-1_per_GPa": 6.5, "kinetic_energy_and_motion": "F 96%; stretches Fe–F"}, {"frequency_cm-1": 599, "symmetry": "Bg", "allowed_in": "Raman", "gruneisen_parameter": 0.57, "slope_cm-1_per_GPa": 6.4, "kinetic_energy_and_motion": "F 94%; stretches Fe–F"}, {"frequency_cm-1": 620, "symmetry": "Bg", "allowed_in": "Raman", "gruneisen_parameter": 0.74, "slope_cm-1_per_GPa": 8.6, "kinetic_energy_and_motion": "F 69%, Fe 30%; stretches Fe–F"}], "bulk_modulus_GPa": 53, "percent_change_of_axes_for_1_percent_of_volume": {"a": 0.64, "b": 0.12, "c": 0.28}}, "ground_state": {"method": "r²SCAN+U", "program": "dft", "energy_above_hull_meV_per_atom": 15, "magnetic_order": "antiferromagnetic"}, "notes_on_the_results": {"notes": ["The lines at 54, 61, 66, 78, 413 and 413 cm⁻¹ move too unevenly on the two sides to have a single slope. Squeezing and stretching give Grüneisen parameters of 0.56 and −5.36 at 54 cm⁻¹; 2.14 and −3.32 at 61 cm⁻¹; 2.16 and −2.96 at 66 cm⁻¹; 1.32 and −1.79 at 78 cm⁻¹; 0.53 and 0.92 at 413 cm⁻¹; 0.48 and 0.85 at 413 cm⁻¹. Any other figure for such a line is the mean of the two sides', and counts as no value.", "A separate calculation of its harmonic spectrum, by frozen waves, found no imaginary mode at its own wavevectors."]}, "run_times": {"this_property": ["r²SCAN+U relaxation in a fixed cell, 9 runs (28 atoms, 108 k-points, spin-polarised): from 79 s (2 steps) to 5.0 min (4 steps) on 16 vCPUs, summing to 19 min.", "r²SCAN+U finite-difference Γ-point phonons with their ground state, 3 runs (28 atoms, 24 k-points, spin-polarised): 9.3 to 12 min each on 16 vCPUs (AMD EPYC), summing to 31 min.", "Together these used 13 vCPU-hours."]}}